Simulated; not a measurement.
{"formula": "Ti6CrIr5", "space_group": "Cmmm", "property": "Bader charges", "method": {"name": "r²SCAN, with Bader's analysis of the density", "program": "our DFT code", "known_error": "In our tests on over 100 crystals, our DFT code's and VASP's mean charges of an element differed by 0.01 e in the median, and by about 0.3 e at most, in perchlorates, where our DFT code's match a calculation with all the electrons."}, "notes": ["Sites are numbered by element in the order of the structure's list, and are given only where an element's atoms differ by 0.05 e or more.", "A Bader charge is not an oxidation state: in a salt it's usually smaller, and in an alloy it also counts how the atoms share the space.", "Our own script averages the atoms' charges, and gives any maximum of the density on a bond between two like atoms of a non-metal or metalloid to those atoms.", "Electrons between the atoms, as in an electride, count as an atom's unless the density has a maximum there.", "The values leave out spin–orbit coupling.", "The remaining notes are on the crystal's structure and ground state.", "r²SCAN puts the magnetic metals Cr, Fe and Co too low in energy beside many of their compounds, so one that has been made can seem unstable, most of all where that element is among its competing phases."], "structure": {"cell": {"a": 4.258, "b": 12.785, "c": 6.443}, "sites": [["Ti", "4k", 0, 0, 0.2393], ["Ti", "8n", 0, 0.3358, 0.2446], ["Cr", "2b", 0.5, 0, 0], ["Ir", "2c", 0.5, 0, 0.5], ["Ir", "4i", 0, 0.1672, 0], ["Ir", "4j", 0, 0.1672, 0.5]], "relaxed_in": "r²SCAN", "starting_structure": "a calculated one from the Alexandria database"}, "values": {"mean_charges_e": {"Ti": 1.48, "Cr": -0.24, "Ir": -1.73}, "charges_of_unlike_sites_e": {"Ti1": 1.44, "Ti2": 1.5, "Ir1": -1.8, "Ir2": -1.94, "Ir3": -1.48}, "mean_basin_volumes_Å3": {"Ti": 9.0, "Cr": 13.9, "Ir": 21.4}}, "ground_state": {"method": "r²SCAN", "program": "our DFT code", "energy_above_hull_meV_per_atom": 18, "magnetic_order": "none"}, "run_times": {"this_property": ["Our DFT code, r²SCAN single point with Bader charges (12 atoms, 480 k-points): 55 s on 4 vCPUs (AMD EPYC)."]}}